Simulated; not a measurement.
{"formula": "HgO2", "space_group": "C2/m", "property": "lattice thermal conductivity", "of": {"temperature_K": 300}, "method": {"name": "the phonons' Boltzmann equation with three-phonon, four-phonon and isotope scattering, and wave-like tunnelling between branches, on forces from r²SCAN+rVV10", "program": "The DFT code, phono3py 4.13 and FourPhonon 1.3, with our own scripts for the force constants", "known_error": "In our tests near 300 K, some in PBEsol, crystals that were too anharmonic for this method or had imaginary modes came out at 0.3 to 4 times the measured value."}, "notes": ["Wavevectors q are in the reciprocal axes of the conventional cell.", "The values leave out spin–orbit coupling.", "The remaining notes are on the crystal's structure and ground state.", "A real form can lie above another if it is made at high pressure or temperature. DFT can also misrank two forms, as r²SCAN puts rutile above anatase, and hcp Co above bcc."], "caution": "Some of these results are doubtful; see the notes after them.", "values": {"conductivity_W_per_m_K": null}, "structure": {"cell": {"a": 4.685, "b": 4.915, "c": 4.093, "beta": 115.03}, "sites": [["Hg", "2a", 0, 0, 0], ["O", "4i", 0.4796, 0, 0.313]], "relaxed_in": "r²SCAN+rVV10", "starting_structure": "a measured one from the Crystallography Open Database"}, "ground_state": {"method": "r²SCAN+rVV10", "program": "dft", "energy_above_hull_meV_per_atom": 320, "magnetic_order": "none"}, "notes_on_the_results": {"notes": ["The conductivity isn't settled, since at 300 K the calculated widths of its phonons are on average 9.5% of their frequencies, and we trust this perturbation theory only up to 8%. Without four-phonon scattering, whose calculated rates are unsure once they are so high, the mean width would be 5.5%. The fitted force constants give no imaginary phonon.", "The solution itself came to 5.41 W/(m K), as a mean over directions. That and the figures below may be far off, and count as no values. In our tests, crystals that were too anharmonic mostly came out at 0.4 to 0.9 times their measured conductivities, but CuI at 4 times. The force constants were fitted to the forces in 162 randomly displaced supercells, with Born charges found by perturbation theory with r²SCAN.", "By direction, the solution came to 6.23 W/(m K) along a, 1.79 along b and 3.86 along c, and its principal values are 1.79, 1.92 and 12.5. The lowest lies along b. Across weak bonds the value is the least sure: in three layered crystals, other random supercells moved it by 11 to 24%, and the ratio of the best direction to the worst by up to 37%.", "The heat capacity is 2.36 MJ/(m³ K). In displacements as large as classical thermal motion's, the cubic forces are 19% of the harmonic ones. The strongest bonds set that figure, which says little of a loosely held atom. Over all the modes, most of which carry little heat, the phonons' widths are on average 9.5% of their frequencies, and would be 5.5% without four-phonon scattering. Four-phonon collisions make 21% of the scattering of those that carry the heat.", "Half of the heat is carried by phonons below 57 cm⁻¹, and nine tenths below 211, in a spectrum that reaches 868 and whose widest gap runs from 595 to 845. Half is carried by free paths of over 11 nm, in modes that hold 4.5% of the heat capacity. Half is carried by phonons that are faster than 2.9 km/s, and half by those that live longer than 3.7 ps. These medians follow whichever modes still carry the heat, so more scattering can raise them. Those figures are of the mean over directions. In the worst one, half of the heat is carried by modes that hold 3.0% of the heat capacity, and the carriers' velocities have a median component that way of 1.1 km/s, and their lifetimes a median of 3.8 ps. In the best, those are 2.9%, 3.1 km/s and 3.8 ps.", "By frequency, in steps of 50 cm⁻¹ from zero, the shares of the heat are 41, 35, 10, 3, 5, 1, 0, 0 and 1%, with 4% above 450. By branch, counted from the lowest at each wavevector, the first 6 carry 22, 21, 38, 4, 2 and 7%, and the other 3 together 5%.", "These are the 8 modes with the largest shares of the heat on this mesh of 5,070 wavevectors, each with its number of equivalent wavevectors, its frequency, speed and lifetime, and their joint share: branch 3 at q = (1/13, 1/13, 0), ×4, 30 cm⁻¹, 4.6 km/s, 42 ps, 2.3%; branch 3 at q = (1/13, 0, 0), ×2, 28 cm⁻¹, 5.1 km/s, 54 ps, 2.1%; branch 3 at q = (0, 1/13, 1/15), ×4, 27 cm⁻¹, 4.6 km/s, 28 ps, 1.5%; branch 1 at q = (1/13, 0, −1/15), ×2, 8 cm⁻¹, 3.4 km/s, 76 ps, 1.3%; branch 3 at q = (0, 0, 1/15), ×2, 26 cm⁻¹, 4.9 km/s, 35 ps, 1.3%; branch 3 at q = (2/13, 0, −1/15), ×2, 34 cm⁻¹, 4.8 km/s, 35 ps, 0.9%; branch 2 at q = (0, 1/13, 0), ×2, 8 cm⁻¹, 1.6 km/s, 210 ps, 0.7%; branch 3 at q = (2/13, 1/13, −1/15), ×4, 37 cm⁻¹, 4.2 km/s, 19 ps, 0.7%. The modes nearest Γ also stand for the longer waves that the mesh misses, so their shares, and those of the lowest frequencies, depend on the mesh. The four-phonon rates are sampled at random, so the lifetime and share of a mode that is scattered mostly that way can be far off.", "It would be the same with one isotope of each element, and 9% lower by relaxation times, which treat every collision as resisting the flow. Tunnelling between modes gives 3% of it, or 0.16 W/(m K), which is left out of the shares of the heat above. Our own correction for the longest sound waves, which phono3py's mesh samples poorly, gives 5% of the conductivity. In grains of 100 nm, whose walls scatter every phonon, it is 4.47 W/(m K), or 83% as much. That includes 0.17 W/(m K) of tunnelling, which was calculated again with the walls' scattering added to the modes' widths. Of the heat in those grains, tunnelling aside, half is carried below 65 cm⁻¹ and nine tenths below 226, and the lowest three branches carry 78%. With tunnelling, the conductivity within such a grain is 5.16 W/(m K) along a, 1.52 along b and 3.25 along c. Tunnelling isn't calculated again for the mean value with one isotope of each element, but is held at 0.16 W/(m K). No value is given without four-phonon scattering, since it came out over three times as high or unphysical, as can happen where a mode has almost no three-phonon decay on the mesh.", "By the fitted force constants, the lowest optical mode at Γ is 123 cm⁻¹, moving the atoms mostly along b, with 100% of its kinetic energy on O; and the lowest mode of the waves that double the cell, at q = (1/2, 1/2, 1/2), is 12 cm⁻¹, with 87% of its kinetic energy on Hg and 13% on O. Under 40 cm⁻¹ the fit can be off by tens of cm⁻¹, and can hide a weak instability. A mode can be low because its atoms are heavy, so these shares needn't show which atom is held most loosely.", "At 300 K its phonons are strongly damped. Heat then also shifts their frequencies, which is left out, and can change the value by a third or more.", "A separate calculation of its harmonic spectrum, by frozen waves, found no imaginary mode at its own wavevectors.", "The remaining notes are on the crystal's structure and ground state.", "The crystal's relaxation moved far from the starting structure.", "Its cell's c ends 16% longer than in the measured structure from which it began, which is beyond the usual error.", "Another structure of this formula, a measured one (COD 1539442) in space group Pbca, lies 18 meV per atom below the crystal.", "At its size, the gap in r²SCAN+rVV10 is typically 20 to 40% too narrow, by our tests, and can be under half the real one."]}, "run_times": {"this_property": ["Drawing of randomly displaced supercells: 2 s on 4 vCPUs (AMD EPYC).", "r²SCAN+rVV10 single point, 40 runs: from 5 s (24 atoms, 24 k-points) to 17 s (30 atoms, 18 k-points) on 16 vCPUs, summing to 5.1 min.", "r²SCAN+rVV10 single point, 126 runs: from 6 s (18 atoms, 24 k-points) to 21 s (30 atoms, 12 k-points) on 4 vCPUs, summing to 24 min.", "r²SCAN DFPT permittivity and Born charges with their ground state (3 atoms, 360 k-points, further k-points of its own for the field's response): 50 s on 4 vCPUs (Intel Xeon).", "phono3py and FourPhonon, phonon Boltzmann transport with three-phonon scattering and randomly sampled four-phonon processes, after a fit of force constants to given forces (3 atoms, 5,070 three-phonon q-points): 7.8 min on 16 vCPUs (AMD EPYC).", "Together these used 5.1 vCPU-hours."]}}